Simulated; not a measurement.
{"defect": "Ti in place of Si", "place": "2.5 Å from the electrode's outer plane at interface 1", "stack": "amorphous SiO₂ between Mo(110) electrodes with 1.8 more O per nm²", "series": ["Ti in place of the oxide's cation, in a stack of amorphous SiO₂ between Mo(110) electrodes with 1.8 more O per nm², by its depth", "Impurities in place of the oxide's cation at interface 1, in a stack of amorphous SiO₂ between Mo(110) electrodes with 1.8 more O per nm², by the element", "Ti in place of the oxide's cation at the interface, for amorphous SiO₂ between electrodes, by the electrode"], "model": "The clean cell has 210 atoms and an area of 112 Å², with sides of 10.3 and 10.9 Å. It repeats the electrode and the oxide with no vacuum, so it's a shorted capacitor with two interfaces, whose outer planes of metal are 19.5 Å apart. The electrode is 5 atomic planes of bcc Mo(110). It has r²SCAN's lattice. The oxide has 2 O atoms beyond its formula for each interface. The learned potential PET-MAD melted the oxide and cooled it over 19 ps to its bulk's density, with springs that kept the electrode whole, the silica fully bonded and the layers from mixing. r²SCAN took the lowest of 2 such stacks, tried 14 local disturbances on it (none of the last round lowered it by over 0.06 eV), and relaxed its atoms and period. It is one model, and a real interface has many structures. A barrier comes from a straight line through the oxide's inner potentials, extended towards the metal, though in a glass they can bend. ", "method": "Plane-wave PAW DFT, with waves that fade out about a cutoff of 510 eV and end at 561, a shifted 2×2×1 k-mesh and 0.2 eV of Gaussian smearing, extrapolated to none. The meta-GGA r²SCAN relaxed all the atoms. The screened hybrid HSE06, the meta-GGA LAK and the GGA PBEsol are single points on its structures. Each functional's last run had a search for lower electronic states, and a free spin unless a note says otherwise. A hybrid gives the oxide the widest gap of these, and is the least suited to the metal. The learned potential PET-MAD relaxed 15 starts at this site. r²SCAN relaxed 4 of the resulting forms. Before r²SCAN's lowest form was chosen, another learned potential relaxed 64 distortions of the best so far, and r²SCAN relaxed 3 of the new forms that it gave. The lattice is the clean stack's. Every formation energy includes r²SCAN's step to a 4×4×1 mesh, which is −0.08 eV. The oxide's band edges are its bulk's in the same functional, lined up by the potential at its inner atoms. A glass's lie in the tails of its bands. The cell is neutral, so any charge on the defect comes from the electrodes, whose Fermi level sets it. Every value is for this cell's 8.9 × 10¹³ defects per cm², with no correction to a lone defect. Inside the oxide that density favours smaller charges, lowers a positive defect's levels and raises a negative one's. No value has vibrations or temperature.", "known_errors": "Against 10 measured barriers for electrons, in stacks with stoichiometric interfaces, HSE06 was 1.34 eV off on average (42% of their size), mostly too low. That failed our check, as it did no better between like cases than predicting no change. Against 8 measured barriers for electrons, in stacks with oxidised interfaces, HSE06 was 0.80 eV off on average (25% of their size), mostly too low. That failed our check, as it did no better between like cases than predicting no change. A defect's shift of the barrier had the measured sign in 9 of 9 cases in HSE06, as a median over sites, though 7 of those medians were under 0.1 eV. No formation energy or size of a shift was checked. Where this model's barriers differ from a real gate's, a defect inside the oxide can take another charge there, and its energy differs by about its charge times that. In r²SCAN, doubling the cell's area (at one k-point) lowered the formation energies of charged defects inside the oxide by 0.07 to 0.21 eV in HfO₂ (four cases, averaging 3.5% of their mean size) and by 0.4 to 0.5 eV in SiO₂ (three, 23%). It moved two in amorphous Al₂O₃ by −0.1 and +0.7 eV, the second of which had rebuilt the small cell's glass, and two at an interface by up to 0.06 eV. A harder search, from other random starts, agreed within 0.02 eV in 22 of 23 sampled cases, and lowered one O vacancy in a glass by 1.4 eV (23%). Both used only PET-MAD. Further starts from another learned potential lowered 5 of 50 cases by over 0.1 eV, by a median of 0.4 eV (19%) and up to 4.8, and the method says whether this case had those. No search annealed, so a lower form can still be missed, above all in a glass.", "notes": ["In r²SCAN O193 has left its site, 1.7 Å from the electrode's outer plane at interface 1, for a place 2.6 Å away and 1.6 Å from the electrode's outer plane at interface 1. Si150 and O191 also moved by over 1.7 Å. So the values are of the defect together with that rearrangement.", "In r²SCAN the bonding also changed over 5 Å from the defect (Mo7–O154, Mo11–O122 and O88–Si167), which is particular to this model, and the bands' shifts include that dipole. Atoms there moved by up to 1.5 Å, so in another cell the energy could differ by half an eV or more."], "conventions": "A formation energy exchanges atoms with hcp Ti and Si. A solid element has its r²SCAN structure and no spin, and a hybrid's energy for a metal is a doubtful zero. Edges and peaks count from the Fermi level, and the near atoms' places from the defect, with z rising through the oxide from interface 1 to 2. The barrier runs from the Fermi level to the oxide's conduction edge. The bands' shift fades towards a far electrode because the two are shorted. The barrier's shift follows that of the bands back to the nearer interface, and a positive one raises the electrode's effective work function. A peak is one in the density of Kohn–Sham states on the oxide's atoms near the defect, between −5 and +2.8 eV, and isn't a charge transition level. An orbital of both spins that lay wholly on those atoms would count as two states.", "the_site_in_the_clean_stack_in_r²SCAN": [{"atom": "Si175", "bonds_angstrom": ["O 1.63", "O 1.63", "O 1.66", "O 1.68"], "bader_charge": 3.31}], "formation_energy_eV": {"HSE06": -1.99, "LAK": -1.67, "r²SCAN": -1.78, "PBEsol": -1.81}, "electron_barrier_of_the_clean_interface_eV": {"HSE06": 3.04, "LAK": 2.46, "r²SCAN": 2.7, "PBEsol": 2.35}, "agreement_of_the_functionals": {"formation_energy": "the same sign in all, with a spread of 0.32 eV, or 18% of its mean size", "shift_of_the_barrier": "the same sign in all, with a spread of 0.07 eV, or 41% of its mean size"}, "relaxed_structure": {"r²SCAN": {"bonds_angstrom": {"Ti211": {"O106": 1.87, "O190": 1.89, "O191": 2.04, "Mo72": 2.59, "Mo75": 3.51}}, "new_bonds_between_host_atoms_angstrom": {"Mo7–O154": 2.28, "Mo11–O122": 2.56, "Mo65–O183": 2.42, "Mo69–O110": 2.25, "Mo76–O193": 2.13, "Mo79–O191": 2.1, "Mo80–O193": 2.11, "O88–Si167": 1.64, "Si150–O193": 1.63}, "broken_bonds_angstrom": {"Mo72–O193": 3.95, "Mo79–O193": 3.22, "O88–Si150": 4.91, "O110–Si167": 3.62}, "largest_move_of_a_host_atom_angstrom": {"within 5 Å": 2.62, "beyond": 1.48}, "near_atoms_angstrom": {"Ti211": [0.0, 0.0, 0.0], "O106": [-0.18, -1.61, 0.94], "O190": [-1.12, 1.31, 0.78], "O191": [1.81, -0.9, -0.3], "Si150": [1.15, -2.29, 0.34], "Mo72": [-0.86, -2.44], "Si161": [-1.98, 1.7, -0.53], "Mo79": [1.82, -0.73, -2.39], "Mo75": [1.65, 1.82, -2.5], "O193": [0.79, -3.36, -0.85], "Mo68": [-0.86, 2.46, -2.69], "Mo76": [-0.54, -2.92, -2.46], "O183": [-1.82, 3.32, -1.03], "O158": [2.25, 2.97, 1.32], "O152": [2.24, -3.0, 1.29], "O110": [-3.63, 1.63, -0.66], "O207": [3.27, 2.26, -1.03]}}}, "other_minima_without_the_electronic_search": {"r²SCAN": [{"eV_higher": 0.27, "bonded_to": "four O"}, {"eV_higher": 0.51, "bonded_to": "four O"}, {"eV_higher": 0.62, "bonded_to": "four O and one Mo"}, {"eV_higher": 0.84, "bonded_to": "four O and one Mo"}]}, "electrons": {"HSE06": {"oxide_edges_nearest_the_defect_in_the_clean_stack_eV": {"valence": -4.44, "conduction": 3.03}, "those_edges_as_the_layer_of_defects_shifts_them_eV": {"valence": -4.34, "conduction": 3.13}, "peaks_that_it_adds_in_that_gap": [{"eV": -1.09, "state": "filled", "states_on_the_near_atoms": 0.5, "mostly_on": ["Ti211", "O191", "O110"]}, {"eV": 2.5, "state": "empty", "states_on_the_near_atoms": 2.8, "mostly_on": ["Ti211"]}], "bader_electrons_gained_by_the_electrode": -0.48, "bader_charges": {"Ti211": 1.81, "O106": -1.43, "O190": -1.49, "O191": -1.49, "Mo72": -0.15, "Mo75": 0.22}, "their_changes_from_the_clean_stack": {"O190": 0.18, "O191": 0.16, "Mo72": -0.47, "Mo75": 0.01}, "spin_on_the_near_atoms_muB": 0.0, "shift_of_the_oxide's_bands_eV_by_distance_from_that_interface": {"4 Å": 0.1, "7 Å": 0.08, "10 Å": 0.05, "13 Å": -0.01, "16 Å": -0.02}}, "LAK": {"oxide_edges_nearest_the_defect_in_the_clean_stack_eV": {"valence": -3.77, "conduction": 2.45}, "those_edges_as_the_layer_of_defects_shifts_them_eV": {"valence": -3.64, "conduction": 2.58}, "peaks_that_it_adds_in_that_gap": [{"eV": -0.89, "state": "filled", "states_on_the_near_atoms": 0.6, "mostly_on": ["Ti211", "O191", "O110"]}, {"eV": 1.99, "state": "empty", "states_on_the_near_atoms": 2.7, "mostly_on": ["Ti211"]}], "bader_electrons_gained_by_the_electrode": -0.49, "bader_charges": {"Ti211": 1.8, "O106": -1.44, "O190": -1.49, "O191": -1.5, "Mo72": -0.11}, "their_changes_from_the_clean_stack": {"O106": 0.23, "O190": 0.2, "O191": 0.18, "Mo72": -0.48, "Mo75": 0.01}, "spin_on_the_near_atoms_muB": 0.0, "shift_of_the_oxide's_bands_eV_by_distance_from_that_interface": {"4 Å": 0.12, "7 Å": 0.1, "10 Å": 0.07, "13 Å": 0.0, "16 Å": -0.01}}, "r²SCAN": {"oxide_edges_nearest_the_defect_in_the_clean_stack_eV": {"valence": -3.66, "conduction": 2.7}, "those_edges_as_the_layer_of_defects_shifts_them_eV": {"valence": -3.56, "conduction": 2.8}, "peaks_that_it_adds_in_that_gap": [{"eV": -0.83, "state": "filled", "states_on_the_near_atoms": 0.6, "mostly_on": ["Ti211", "O191"]}, {"eV": 1.9, "state": "empty", "states_on_the_near_atoms": 2.8, "mostly_on": ["Ti211"]}], "bader_electrons_gained_by_the_electrode": -0.49, "bader_charges": {"Ti211": 1.76, "O106": -1.42, "O190": -1.47, "O191": -1.48, "Mo72": -0.13}, "their_changes_from_the_clean_stack": {"O106": 0.23, "O190": 0.2, "O191": 0.18, "Mo72": -0.47, "Mo75": 0.01}, "spin_on_the_near_atoms_muB": 0.0, "shift_of_the_oxide's_bands_eV_by_distance_from_that_interface": {"4 Å": 0.1, "7 Å": 0.08, "10 Å": 0.06, "13 Å": 0.0, "16 Å": -0.01}}, "PBEsol": {"oxide_edges_nearest_the_defect_in_the_clean_stack_eV": {"valence": -3.29, "conduction": 2.34}, "those_edges_as_the_layer_of_defects_shifts_them_eV": {"valence": -3.22, "conduction": 2.41}, "peaks_that_it_adds_in_that_gap": [{"eV": -0.72, "state": "filled", "states_on_the_near_atoms": 0.6, "mostly_on": ["Ti211", "O191"]}, {"eV": 1.7, "state": "empty", "states_on_the_near_atoms": 2.8, "mostly_on": ["Ti211"]}], "bader_electrons_gained_by_the_electrode": -0.47, "bader_charges": {"Ti211": 1.67, "O106": -1.37, "O190": -1.42, "O191": -1.43}, "their_changes_from_the_clean_stack": {"O106": 0.24, "O191": 0.19, "Mo72": -0.44, "Mo75": 0.01}, "spin_on_the_near_atoms_muB": 0.0, "shift_of_the_oxide's_bands_eV_by_distance_from_that_interface": {"4 Å": 0.08, "7 Å": 0.06, "10 Å": 0.04, "13 Å": -0.01, "16 Å": -0.02}}}, "run_times": ["search of the defect's forms with the learned potential PET-MAD (210 atoms): 164 s on 16 vCPUs (Intel Xeon).", "relaxation with r²SCAN, 9 runs (210 atoms): 91 to 973 s each on 16 vCPUs (AMD EPYC, AMD EPYC 9755, Intel Xeon, Intel Xeon 6975P-C).", "single point with r²SCAN, 4 runs (210 atoms): 262 to 965 s each on 16 vCPUs (AMD EPYC, AMD EPYC 9755, Intel Xeon 6975P-C).", "relaxations with a learned potential, and not DFT (210 atoms): 13 s on one shared H100.", "single point with HSE06 (210 atoms): 191 s on one H200.", "single point with HSE06 (210 atoms): 178 s on one H100.", "single point with LAK, 2 runs (210 atoms): 1,260 to 1,449 s each on 16 vCPUs (AMD EPYC, Intel Xeon 6975P-C).", "single point with PBEsol, 2 runs (210 atoms): 340 to 356 s each on 16 vCPUs (AMD EPYC)."]}